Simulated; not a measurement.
{"step": "Rh(C2H4)2(Cp)* → Rh(C2H4)2* + (Cp)*", "covered_by": "O*, 16 in the cell, or 10.2 a nm²", "abbreviations": {"Cp": "cyclopentadienyl, C5H5"}, "face": "Rh(111)", "about": "Part of a network of reactions for the thermal atomic layer deposition of Rh on itself. The slab was cut from the crystal at rev-vdW-DF2's lattice (a = 3.811 Å), and is 6.6 Å thick, with its lowest 50% of atoms held. In rev-vdW-DF2's tests of this slab with Cl, CO and an adatom, a finer k-mesh than the energies' moved an energy of adsorption by up to 0.01 eV (0.6%), a wider cell (where the site was the same) by 0.04 eV (2.1%), and more held layers by 0.06 eV (3.0%), where the percentages are of those energies' mean size. The clean slab has no moment in rev-vdW-DF2, but r²SCAN+rVV10 has a magnetic state that is 3 meV an atom lower, which isn't used.", "method": "Plane-wave PAW DFT in our DFT code. rev-vdW-DF2 made the structures and vibrations, from starts that learned potentials proposed, and r²SCAN+rVV10, optB88-vdW and RPBE are single points on those structures. optB88-vdW is close kin to rev-vdW-DF2, so their agreement shows little. RPBE has no dispersion, so it binds large fragments too weakly, to the slab and to each other. A star marks what is adsorbed. Energies are electronic, with no zero-point energy unless they say so. PET-MAD ran with D3 dispersion. The slab is Rh100, with its lowest 50 atoms held, in a cell of 1.57 nm² by 27.5 Å, with a dipole correction. Its k-mesh is 2×2 shifted for structures and 3×3 for energies, which are extrapolated from a Gaussian smearing of 0.2 eV. Each energy had a search for lower electronic states. rev-vdW-DF2's also tested for a magnet, and the other methods have spin only where it found one. In a bond or a structure the slab's atoms are marked (s) and the layer's (l), and z is from the slab's highest atom under the layer alone. Atoms count as bonded within 1.22 times the sum of their covalent radii plus 0.1 Å, and hollows of different stacking aren't told apart. Wavenumbers are with the slab held still, so by the reduced mass the stretch of a bond to one of its atoms is too low, by up to about half where that atom is much the lighter. The layer is held still too, so the stretch of a heavy atom's bond to one of its light atoms can be several times too low. The layer's copies are spectators, and whatever the equation names is added to them. Every structure has that same count, which stay whole on the slab but are arranged anew, and its energy is taken against the layer alone, as its own search arranged it, which needn't be the lowest way. What is added can squeeze the spectators into the rest of a small cell, which can cost more than on a wide face at this coverage. Only a metal atom that is added, bare or in a complex, may bond to spectators, and not if one of its ligands is their like. Any other bond to one counts as another species, and so as another step. Whether such a layer would form, or last at a process's temperature, isn't tested here. Each reactant and product is at its lowest found, in a cell of its own with the whole layer. But Rh(C2H4)2(Cp)* was sought by landing the free molecule, so a lower form may lie behind a barrier. A path may pass through such a form, and the values still count from the given one.", "the_layer_alone_in_rev-vdW-DF2": {"copies_by_their_bonds": {"O to 3 Rh": 16}}, "search": "The learned potential PET-MAD began 32 scans, tried tops in 112 further arrangements of the spectators, and refined the lowest. DFT tried 3 of its lowest paths, and a lower one may exist. Moves between sites, of the spectators too, are taken to be faster than the step.", "known_errors": ["Against 15 barriers of small molecules on Ru, Rh, Ir and NiAl, derived from measurements (three are those of functionals that match molecular beams, one of them RPBE), the mean absolute error was 0.41 eV (46% of the mean size) in rev-vdW-DF2, 0.50 (55%) in r²SCAN+rVV10, 0.35 (39%) in optB88-vdW and 0.16 (18%) in RPBE. On average rev-vdW-DF2 put the 7 from the gas 0.56 eV (77%) too low, the 5 splittings on the surface 0.29 eV (31%) too low and the 3 recombinations 0.28 eV (22%) too high. In rev-vdW-DF2, 29 differences between them of over 0.2 eV (0.87 on average) were 58% off, and 86% had the right sign. So rev-vdW-DF2 missed our pass mark (0.2 eV and 25%, with differences under 50% off and 85% right in sign). RPBE met it. Trends between faces are barely tested. No measured case had a halogen, a precursor or a large ligand, or was on Mo or a silicide.", "In all 26 whole reactions that were checked against tabulated enthalpies (of metal halides, carbonyls and RuO₄), all four methods put the way from the gaseous precursor to the film too far uphill, by a mean 1.6 to 1.9 eV a molecule (47% to 57% of the mean size). Their spread doesn't show this error, and how it's shared among the steps is unknown.", "That check is of clean faces. Among spectators only two values were checked, water's binding among O on Ru and CO's barrier to burning among O on Rh (with 0.44 of a layer, against the measured 0.5), and the mean absolute error was 0.18 eV (20% of the mean size) in rev-vdW-DF2, 0.33 (37%) in r²SCAN+rVV10, 0.18 (21%) in optB88-vdW and 0.27 (30%) in RPBE. These are too few for a pass.", "A lower arrangement may exist. A fragment that is no step's reactant has seldom had such a start.", "Of 161 random states and tops on covered faces, a search twice as long from another seed found one lower by over 0.1 eV for 29 (18%), by 1.12 eV at most, and only a higher one for 25. It found one for 1 of the 2 that had none.", "In 14 random cases with no spin in the narrower cells, VASP's r²SCAN+rVV10 gave the saddles' heights over their two ends within 0.008 eV of this program's on average (1.0% of their mean size), and 0.04 eV at worst."], "outcome": "The top is a saddle that was converged on DFT's forces, with a negative curvature along its mode. DFT relaxations from its two sides gave the structures before and after it. Those could stop at 0.05 eV/Å, so either may be a shelf and no true minimum. It's the highest point of a path of several stages, not all of which DFT followed. The reactants are still whole on both sides of this saddle, so it only changes how they're bound. ", "top_above_the_reactants_eV": {"covered": {"rev-vdW-DF2": 1.47, "r²SCAN+rVV10": 1.38, "optB88-vdW": 1.47, "RPBE": 1.59, "range": "0.21 eV, 14% of their mean size (0.09 eV without RPBE)"}}, "top_above_the_free_molecule_eV": {"covered": {"rev-vdW-DF2": 0.31, "r²SCAN+rVV10": -0.03, "optB88-vdW": 0.03, "RPBE": 2.05, "range": "2.08 eV, 344% of their mean size (0.34 eV without RPBE)", "signs": "too near zero to tell"}}, "rates": {"about": "By transition-state theory, at kT/h over the highest in free energy of the top and the two sides, with no tunnelling, diffusion or count of equivalent paths. Where two fragments meet, a constant is per site, and is to be multiplied by both coverages. The adsorbate's atoms vibrate harmonically on a rigid slab, with imaginary modes and those under 50 cm⁻¹ raised to that, which understates the entropy of what is loosely bound. They leave out the layer's own vibrations and the entropy of its arrangements. The products apart have no energy here, so no rise to them is counted.", "°C": [200, 300, 400], "forward": {"rev-vdW-DF2_zero_point_change_to_the_top_eV": -0.07, "rev-vdW-DF2_prefactor_over_the_top_at_300_°C_per_s": "4.5e+12", "log10_rate_constant_per_s": {"rev-vdW-DF2": [-2.3, 0.3, 2.2], "r²SCAN+rVV10": [-1.3, 1.2, 2.9], "optB88-vdW": [-2.3, 0.3, 2.2], "RPBE": [-3.5, -0.7, 1.3], "range": [2.2, 1.9, 1.6], "range_without_RPBE": [1.0, 0.9, 0.7]}}, "from_the_gas": {"about": "Of an ideal gas that is trapped at every collision, and then either leaves or takes this step, on 15 sites a nm². It assumes a free way to where the path begins, which may be a ready hole in the layer, so the real chance may be orders of magnitude lower.", "collisions_per_site_and_s_at_10_Pa": [5400.0, 4900.0, 4500.0], "log10_chance_per_collision_if_the_way_in_is_free": {"rev-vdW-DF2": [-8.8, -8.0, -7.5], "r²SCAN+rVV10": [-5.2, -5.1, -5.0], "optB88-vdW": [-5.7, -5.5, -5.4], "RPBE": [-27.2, -23.3, -20.5], "range": [22.0, 18.2, 15.5], "range_without_RPBE": [3.6, 2.9, 2.5]}}}, "in_rev-vdW-DF2": {"apart": {"Rh(C2H4)2(Cp)*": "no bond to the slab"}, "along_the_path": {"before": {"eV_against_the_top_on_the_structures_mesh": -1.18, "parting_Rh1–C18_Å": 2.21, "bonded": "C to 1 Rh"}, "top": {"eV_against_the_top_on_the_structures_mesh": 0.0, "parting_Rh1–C18_Å": 2.13, "bonded": "C to 1 Rh"}, "after": {"eV_against_the_top_on_the_structures_mesh": -0.58, "parting_Rh1–C18_Å": 2.25, "bonded": "C to 1 Rh; Rh to a spectator's O"}}, "at_the_top": {"bonds_to_the_slab_Å": {"C16–Rh(s)": [2.16]}, "own_bonds_Å": {"Rh1–C2": 2.17, "Rh1–C5": 2.14, "C2–C5": 1.39, "Rh1–C8": 2.08, "Rh1–C11": 2.09, "C8–C11": 1.42, "C14–C16": 1.47, "Rh1–C18": 2.13, "C16–C18": 1.49, "C18–C20": 1.4, "C14–C22": 1.38, "C20–C22": 1.43}, "bader_charge_e": 0.67, "bader_charges_e": {"Rh1": 0.57, "C2": -0.08, "C5": -0.09, "C8": -0.06, "C11": -0.06, "C14": -0.03, "C16": -0.15, "C18": -0.13, "C20": -0.04, "C22": -0.02}, "work_function_eV": {"the_layer_alone": 6.56, "with_it": 4.83}, "wavenumbers_cm-1": "79i 31 35 42 65 73 107 129 137 160 185 187 202 237 344 362 436 457 493 549 610 638 703 712 764 769 795 797 801 817 872 884 915 926 953 970 975 984 992 996 1041 1067 1099 1172 1177 1183 1189 1240 1260 1366 1373 1417 1429 1472 1483 1501 2793 2995 3014 3023 3033 3075 3088 3092 3108 3117 3129 3131 3147", "to_the_nearest_spectators_Å": ["H4–O(l) 2.16", "H19–O(l) 2.25", "H15–O(l) 2.35"]}}, "notes": ["Rh(C2H4)2(Cp)* is bound differently on the clean face (C to 1 Rh (×5)), so the two faces' values are of unlike states.", "The clean face's top is no saddle.", "In RPBE the reactant lies above the free molecule at this structure, so barriers and rates from that state mean little there."], "doubts": ["Some of these results are doubtful; see the notes after them."], "notes_on_the_results": {"doubts": ["Rh(C2H4)2(Cp)* has no bond to the surface, but a Bader charge of +0.88 e in rev-vdW-DF2. The energy of such a transfer of charge depends on the cell's area, and these functionals tend to overstate it."]}, "run_times": ["a search for a fragment's layers with the learned potential PET-MAD (133 atoms): 1,316 s on 16 vCPUs (AMD EPYC).", "anneals by molecular dynamics, and relaxations with a learned potential, and not DFT (116 atoms): 147 s on one shared H100.", "relaxations with a learned potential, and not DFT (116 atoms): 1 s on one shared H100.", "rev-vdW-DF2 relaxation of a slab in our DFT code, 4 runs (116 atoms): 80 to 96 s each on 16 vCPUs (AMD EPYC).", "rev-vdW-DF2 single point on a slab in our DFT code, with a search for lower electronic states, 4 runs (116 to 139 atoms): 58 to 2,135 s each on 16 vCPUs (AMD EPYC, Intel Xeon).", "a search for a fragment's poses with the learned potential PET-MAD (123 atoms): 1,338 s on 16 vCPUs (AMD EPYC).", "a search for a step's saddles with the learned potential PET-MAD, 2 runs (123 to 139 atoms): 3,791 to 4,450 s each on 16 vCPUs (AMD EPYC, Intel Xeon).", "a search for a fragment's poses among spectators with the learned potential PET-MAD (139 atoms): 681 s on 16 vCPUs (AMD EPYC).", "rev-vdW-DF2 search for a saddle and its ends in our DFT code, with the learned potential PET-MAD choosing the steps (139 atoms): 25,338 s on 16 vCPUs (AMD EPYC).", "r²SCAN+rVV10 single point on a slab in our DFT code, with a search for lower electronic states, 2 runs (116 to 139 atoms): 560 to 1,068 s each on 16 vCPUs (AMD EPYC, Intel Xeon).", "optB88-vdW single point on a slab in our DFT code, with a search for lower electronic states, 2 runs (116 to 139 atoms): 154 to 229 s each on 16 vCPUs (AMD EPYC, Intel Xeon).", "RPBE single point on a slab in our DFT code, with a search for lower electronic states, 2 runs (116 to 139 atoms): 140 to 216 s each on 16 vCPUs (AMD EPYC, Intel Xeon).", "rev-vdW-DF2 force constants of an adsorbate by finite differences in our DFT code, 4 runs (139 atoms): 1,478 to 4,668 s each on 16 vCPUs (AMD EPYC, Intel Xeon)."]}